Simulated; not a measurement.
{"formula": "HgS", "space_group": "F-43m", "property": "point defect", "of": {"defect": "Ag on Hg's site"}, "method": {"name": "r²SCAN+rVV10 supercell at one k-point, searched from several starting structures in PBEsol, corrected for its size, and set against HSE06's band edges", "program": "VASP 6.6.1, with our DFT code for the band edges and the permittivity, and pydefect 0.10.1 for the correction", "known_error": "Twenty-four acceptors' levels were 0.26 eV from measured ones on average, and mostly too deep; formation energies were 0.5 eV off for Schottky and Frenkel pairs, nearly all in halides, and a like calculation of neutral oxygen vacancies was 0.8 eV off; those tests had no host whose gap r²SCAN closes."}, "notes": ["Where Ag has a partly filled d or f shell, its levels are less sure, since r²SCAN misplaces such a shell.", "Only the nearest neighbours are listed, so longer bonds may be left out.", "The remaining notes are on the crystal's structure and ground state.", "A real form can lie above another if it is made at high pressure or temperature. DFT can also misrank two forms, as r²SCAN puts rutile above anatase, and hcp Co above bcc."], "caution": "Some of these results are doubtful; see the notes after them.", "structure": {"cell": {"a": 5.895}, "sites": [["Hg", "4a", 0, 0, 0], ["S", "4c", 0.25, 0.25, 0.25]], "relaxed_in": "r²SCAN+rVV10", "starting_structure": "a measured one from the Crystallography Open Database"}, "values": {"host_band_gap_eV": 0.39, "stable_charges": [0, -1], "transition_levels": [{"charges": "0/-1", "above_valence_band_eV": 0.11, "below_conduction_band_eV": 0.28}], "formation_energy_with_fermi_level_at_valence_band_top_eV": {"+1": 1.06, "0": 0.89, "-1": 1.0}, "formation_energy_with_fermi_level_in_mid_gap_eV": 0.8, "growth_for_these_energies": {"favours_the_defect": "most", "chemical_potentials_from_elements_at_0_K_eV": {"Ag": -0.19, "Hg": -0.35}, "in_equilibrium_with": ["solid AgS₂ (structure by analogy)", "solid Ag₂HgS₂ from the Materials Project"]}, "unpaired_electrons": {"0": 1, "-1": 0}}, "ground_state": {"method": "r²SCAN+rVV10", "program": "our DFT code", "energy_above_hull_meV_per_atom": 42, "magnetic_order": "none"}, "notes_on_the_results": {"notes": ["Charges from +1 to −3 were calculated, in a supercell of 54 atoms whose images lie 12.5 Å apart. There, at one mean-value k-point, away from Γ, VASP relaxed 15 defect structures with PBEsol, and then, with r²SCAN+rVV10, the best at each charge that the defect held. A relaxation stops, often at its first step in the second functional, once it is predicted to gain under 4 meV more in the first or 8 meV in the second, and that gain is counted. One that runs out of steps may have up to 50 meV left. The size correction (after Kumagai and Oba) uses a static permittivity of 18.9, from our DFT code's perturbation theory with r²SCAN. That functional gives this crystal next to no gap, so the permittivity is a rough one, from a coarse k-mesh that avoids the points of high symmetry, and with the response to a field in HSE06.", "Aligned by the mean electrostatic potential, HSE06's valence-band top lies 0.32 eV below r²SCAN+rVV10's, and its conduction-band bottom 0.07 eV above r²SCAN+rVV10's, whose gap is 0.00 eV with the supercell's settings. Since its bands meet or nearly do, r²SCAN+rVV10's edges needn't be the same states as HSE06's, so whatever rests on them is rough. Spin–orbit coupling is left out, and may narrow that gap by up to a few tenths of an eV. Unless it is said below, a deep level stays put while those edges move, so its depth changes by that edge's shift.", "No positive state was found to be stable in the gap (though the crossing (+1/0) lies only 0.17 eV inside the valence band). At a charge of 0 the hole has a wide orbital made of the band's own states, so that hole's energy is counted from the valence-band top, and moves with it from r²SCAN to HSE06.", "At a charge of −1, it has 4 S at 2.47 to 2.50 Å, where Hg had 4 S at 2.55 Å. At a charge of 0, with one unpaired electron and 40% of the atoms' spin on one Ag and five S, it has 4 S at 2.47 to 2.49 Å, where Hg had 4 S at 2.55 Å.", "At a charge of +1 it or the atoms near it can rearrange, but the best such structure that was found misses being stable by 0.17 eV where it comes nearest: it has 4 S at 2.40 to 2.75 Å, where Hg had 4 S at 2.55 Å, and lies 0.9 Å off the site, and 2 S atoms have moved 1.0 Å towards the defect's site.", "The remaining notes are on the crystal's structure and ground state.", "The crystal lies 42 meV per atom above another structure of this formula, a measured one (COD 9012082) in space group P3_221.", "The ground state's bands, in r²SCAN+rVV10, touch or overlap only slightly, and that functional can close a real gap."]}, "run_times": {"this_property": ["Our DFT code, r²SCAN single point, 2 runs (2 atoms): 3 s (6×6×6 k-mesh) and 6 s (16×16×16 k-mesh) on 4 vCPUs (AMD EPYC).", "Our DFT code, r²SCAN single point with band energies, 4 runs (2 atoms): from 3 s (1,024 k-points, bands at 2 k-points) to 8 s (1,024 k-points, bands at 413 k-points) on 4 vCPUs (AMD EPYC), summing to 21 s.", "Our DFT code, HSE06 single point (2 atoms, 7×7×7 k-mesh): 6 s on 16 vCPUs (AMD EPYC).", "Our DFT code, HSE06 single point with band energies, 2 runs (2 atoms, 7×7×7 k-mesh, bands at 2 k-points): 10 to 11 s each on 16 vCPUs (AMD EPYC).", "Our DFT code, r²SCAN DFPT permittivity and Born charges with their ground state, stopped by an error (2 atoms, 6×6×6 k-mesh): 4 s on 16 vCPUs (AMD EPYC).", "Our DFT code, HSE06 DFPT permittivity and Born charges with their ground state (2 atoms, 6×6×6 k-mesh): 3.8 min on 16 vCPUs (AMD EPYC).", "Our DFT code, r²SCAN DFPT Γ-point phonons with their ground state (2 atoms, 6×6×6 k-mesh): 19 s on 4 vCPUs (AMD EPYC).", "pydefect, finite-size charge corrections, 14 runs: 2 to 3 s each on 4 vCPUs (AMD EPYC), summing to 40 s.", "Its runs, timed or not, include those on the perfect crystal, and any on an element, but not those behind its hull of competing phases."]}}